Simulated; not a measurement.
{"formula": "K3ScSb2", "space_group": "Ibam", "property": "band gap", "method": {"name": "HSE06, without phonons or spin–orbit coupling, but for the values that name the coupling", "program": "dft", "known_error": "In our tests on 150 semiconductors to which it gave 1 to 4 eV, HSE06 missed the measured gap by 0.3 eV on average, and was up to about 1 eV too narrow in ionic ones."}, "notes": ["The change that spin–orbit coupling makes to the gap is from HSE06 made self-consistent with it.", "Coordinates of k are in the reciprocal axes of the conventional cell."], "values": {"band_gap_eV": 1.68, "gap_type": "direct", "valence_top_at": "zone-boundary point k = (0, 1, 0)", "conduction_bottom_at": "zone-boundary point k = (0, 1, 0)", "least_direct_gap_eV": 1.68, "band_gap_with_spin_orbit_eV": 1.65, "least_direct_gap_with_spin_orbit_eV": 1.65}, "structure": {"cell": {"a": 8.259, "b": 15.762, "c": 7.222}, "sites": [["K", "4a", 0, 0, 0.25], ["K", "8j", 0.2102, 0.3168, 0], ["Sc", "4b", 0.5, 0, 0.25], ["Sb", "8j", 0.1934, 0.5998, 0]], "relaxed_in": "r²SCAN+rVV10", "starting_structure": "a calculated one from the Alexandria database"}, "ground_state": {"method": "r²SCAN+rVV10", "program": "dft", "energy_above_hull_meV_per_atom": 0, "band_gap_eV": 1.33, "band_gap_with_spin_orbit_eV": 1.3, "magnetic_order": "none"}, "run_times": {"this_property": ["HSE06 single point with band energies (12 atoms, 32 k-points, bands at 4 k-points): 30 s on 16 vCPUs (Intel Xeon 6975P-C).", "HSE06 single point (12 atoms, 12 k-points): 8 s on 16 vCPUs (AMD EPYC).", "HSE06+SOC single point (12 atoms, 12 k-points): 1.8 min on 16 vCPUs (Intel Xeon).", "Together these used 39 vCPU-minutes."]}}